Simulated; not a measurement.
{"formula": "Ti2MoS4", "space_group": "C2/m", "property": "plasma frequency and Fermi velocity", "method": {"name": "r²SCAN", "program": "The DFT code and BoltzTraP2 26.3.1", "known_error": "In our tests on 28 metals, its plasma frequencies missed the measured ones by 13% in the median and were mostly too high, most of all in the magnets Fe and FeSn, at 1.7 and 2.6 times the measured."}, "notes": ["BoltzTraP2 interpolated the bands from 618 irreducible k-points. The sums over the Fermi surface are at 300 K, without spin–orbit coupling. The plasma frequency is Drude's, unscreened. All electrons are taken to have one mean free path λ, which isn't calculated. Correlations that make electrons heavier are left out.", "These are the figures of the magnetic order that is given, and can change much with that order.", "The remaining notes are on the crystal's structure and ground state.", "Without a U, r²SCAN can turn an insulating sulfide or selenide with moments into a metal, as r²SCAN did GaV₄S₈ in our tests, though most such metals had no gap in HSE06 either.", "r²SCAN can give a metal moments that are too large, or that the real one lacks, and can choose the wrong order."], "caution": "The crystal's structure or ground state is in some doubt; see the notes after the results.", "values": {"plasma_frequency_eV": 0.99, "rms_fermi_velocity_1e5_m_per_s": 1.48, "resistivity_times_mean_free_path_1e-16_ohm_m2": 80.4, "lowest_plasma_frequency_eV": 0.58, "highest_plasma_frequency_eV": 1.21, "resistivity_times_mean_free_path_along_best_axis_1e-16_ohm_m2": 56.8, "resistivity_times_mean_free_path_along_worst_axis_1e-16_ohm_m2": 195}, "structure": {"cell": {"a": 13.282, "b": 3.353, "c": 6.166, "beta": 119.02}, "sites": [["Ti", "4i", 0.2571, 0, 0.217], ["Mo", "2a", 0, 0, 0], ["S", "4i", 0.1142, 0, 0.7845], ["S", "4i", 0.365, 0, 0.6994]], "relaxed_in": "r²SCAN", "starting_structure": "a calculated one from the Open Quantum Materials Database"}, "ground_state": {"method": "r²SCAN", "program": "dft", "energy_above_hull_meV_per_atom": 81, "magnetic_order": "antiferromagnetic"}, "notes_on_the_results": {"notes": ["The plasma frequency is 1.21 eV along b, 1.06 at 5° from a and 0.58 at 5° from the normal to the ab plane, with a root mean square of 0.99. On their own k-mesh, these sums have 0.29 states per eV and atom at the Fermi level.", "The resistivity times λ is 56.8 × 10⁻¹⁶ Ω m² along b, 68.7 at 6° from a and 195 at 6° from the normal to the ab plane, with a harmonic mean of 80.4.", "The remaining notes are on the crystal's structure and ground state.", "In its magnetic order, a distortion strains the crystal by up to 0.2% and shifts atoms by up to 0.04 Å, which is averaged out in the structure that is given."]}, "run_times": {"this_property": ["r²SCAN single point with band energies, 6 runs (28 atoms, 224 k-points, spin-polarised): from 96 s (bands at 218 k-points) to 3.1 min (bands at 309 k-points) on 16 vCPUs, summing to 14 min.", "BoltzTraP2, band interpolation and Boltzmann transport, 3 runs (28 atoms, 22 bands): from 4 s (618 irreducible k-points) to 5 s (218 irreducible k-points) on 4 vCPUs (AMD EPYC), summing to 14 s.", "Together these used 3.6 vCPU-hours."]}}